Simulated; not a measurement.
{"material": "amorphous SiO₂/largely crystalline HfO₂ with an oxide layer of 75% Be and 25% In", "family": "dipole layers between amorphous silica and largely crystalline hafnia", "design": {"dopant": "In", "codopant": "Be", "share": 75}, "added_cations_1e14_per_cm2": {"Be": 5.44, "In": 1.81}, "method": "Learned potentials made this structure. NEP89 quenched the two films, and PET-MAD relaxed them, and then, with every mass set to 25 u, melted the middle of the stack at 5000 K, held it at 3200 K for 4.5 ps, cooled it to 1400 K in 9 ps and then to 100 K, and relaxed it. r²SCAN at 500 eV (PAW, Γ point, dipole correction) then relaxed it for up to 12 steps, towards 0.12 eV/Å. Atoms tagged 0 stayed where the potentials put them, and those tagged 2 moved as one body. The undoped stacks' and crystalline oxides' values were calculated beforehand in the DFT code, with the same PAW files. A threshold shift is the vacuum step of a blank, which is the same stack with a layer of HfO₂, less this stack's.", "check_against_measurements": "This method missed its check: for six elements, differences between mean shifts were 0.32 V off, where 0.25 was allowed and predicting no change gives 0.44. That supports a large change's direction, and not its size. The other quantities are unchecked. No measured shift was compared for Be. No measured shift was compared for In.", "limits": "There is no silicon channel, gate metal or fixed charge, and the layer was put at the interface by hand. The potentials have no explicit long-range electrostatics. PET-MAD's energies favour large dipoles more than r²SCAN's do, so it probably exaggerates differences between layers. The slab's free faces can set its gap. The melt's height is fixed by an assumed volume for each oxide, which the added thickness mostly repeats.", "note": "This is one small glass. Its step scatters from glass to glass by 0.6 to 1.2 V, depending on the layer, so only the mean of many is a prediction. A state's shares are as the DFT code divides it among the atoms, and another division would give other shares.", "zero_of_the_shifts": "The blank only adds HfO₂ to HfO₂, which should shift nothing, yet its vacuum step lies 0.26 ± 0.05 V from that of the stack with no layer, for an unknown cause. So the zero of these shifts is unsure by about that much, and those from the blank were mostly more negative than the measured ones.", "threshold_shift_of_all_cells_V": {"mean": 0.143, "standard_error": 0.076, "cells": 128, "mean_from_the_stack_with_no_layer": 0.407}, "r2SCAN": {"vacuum_step_hafnia_less_silica_eV": -1.794, "slab_gap_eV": 3.204, "highest_filled_state_shares": {"O": 0.95, "Si": 0.03, "Hf": 0.0, "Be": 0.03, "In": 0.0}, "lowest_empty_state_shares": {"O": 0.47, "Si": 0.02, "Hf": 0.07, "Be": 0.03, "In": 0.42}, "threshold_shift_V": 0.249, "largest_force_left_eV_per_angstrom": 0.098, "dopants": {"Be": {"effective_coordination_number": 3.02, "oxygen_bond_angstrom": 1.563, "share_of_its_oxygens_on_Si": 0.61, "share_of_its_oxygens_on_Hf": 0.61}, "In": {"effective_coordination_number": 5.03, "oxygen_bond_angstrom": 2.14, "share_of_its_oxygens_on_Si": 0.3, "share_of_its_oxygens_on_Hf": 0.9}}, "Si_O_Si_bridges": 38, "oxygens_on_one_Si": 20, "O_O_bonds": 0}, "structure_from_the_learned_potentials": {"cell_angstrom": [10.5, 10.5, 28.0], "elements": "O Si Si Si O O O Si O O O O O O O Si O O Si Si O O Si O O Si O O Si O Si O Si O Si O O O Si O O O O O Si Si O O O Si O O O O Si O O Si O O O O O Si O Si O Si Si Si O O O O O Hf O Hf O O Hf Hf Hf Hf Hf O O O Hf O O O O Hf O Hf O O O O O O O O O O O O O Hf O Hf Hf O Hf Hf O O O O Hf Hf O O O Hf O O Hf O Hf Hf Hf O O O Hf O O O O Hf O O O O O O O Be Be In O Be Be Be In Be O O O", "tags": "11101010011010101100010010001110100001111110111101101010100001010011101011112111111121212122222122121222122212212221111121112221112222112212212111111111111111111", "positions_angstrom": [[1.616, 0.029, 18.292], [6.799, 8.008, 10.129], [0.158, 8.415, 12.486], [6.634, 8.382, 7.44], [9.164, 3.819, 12.179], [3.826, 2.789, 8.755], [10.099, 7.932, 11.031], [9.465, 2.589, 8.207], [0.504, 2.255, 7.744], [10.056, 9.794, 13.155], [2.582, 4.25, 12.625], [0.215, 10.23, 7.701], [6.833, 8.85, 11.495], [9.564, 5.928, 6.02], [8.066, 9.257, 15.09], [0.152, 10.073, 6.066], [0.049, 4.814, 16.976], [6.957, 5.044, 11.518], [8.408, 1.641, 5.771], [4.251, 2.934, 7.215], [5.741, 6.997, 7.442], [1.744, 8.757, 12.149], [5.97, 5.375, 7.362], [7.142, 5.053, 6.299], [5.607, 6.879, 10.231], [5.689, 0.572, 6.033], [8.088, 7.968, 6.896], [10.138, 7.206, 8.331], [1.608, 1.928, 11.085], [2.899, 2.118, 17.343], [5.922, 5.285, 10.296], [8.391, 1.663, 7.406], [4.372, 2.787, 10.28], [6.766, 9.087, 8.882], [2.854, 0.858, 6.078], [1.548, 0.157, 5.406], [4.211, 0.313, 5.363], [1.261, 0.866, 9.904], [9.657, 6.906, 9.861], [6.684, 8.204, 17.087], [5.775, 2.197, 10.709], [10.319, 0.504, 15.413], [4.473, 4.468, 10.649], [4.683, 4.481, 6.916], [1.514, 5.344, 16.378], [3.026, 7.755, 12.02], [6.702, 2.99, 13.107], [9.234, 2.687, 9.813], [3.076, 2.492, 6.153], [9.938, 3.851, 10.746], [9.984, 5.375, 10.232], [6.43, 4.784, 8.798], [8.051, 7.059, 9.834], [9.149, 4.119, 7.811], [7.7, 4.228, 12.731], [2.651, 0.53, 7.689], [2.816, 6.523, 11.041], [9.586, 7.378, 6.797], [9.504, 0.503, 5.372], [8.792, 3.213, 5.372], [6.974, 1.133, 5.182], [3.222, 2.078, 11.15], [6.045, 9.573, 6.527], [5.569, 9.346, 12.377], [5.433, 1.809, 7.069], [8.686, 4.574, 6.317], [0.116, 7.325, 13.662], [1.492, 1.601, 17.987], [2.84, 3.619, 14.064], [1.196, 0.878, 8.323], [0.986, 3.386, 10.725], [10.424, 8.464, 5.9], [4.769, 10.395, 18.602], [5.897, 0.425, 12.763], [1.502, 2.764, 19.202], [6.762, 3.911, 18.485], [10.211, 1.284, 21.003], [3.588, 3.832, 18.65], [5.104, 7.976, 19.19], [8.316, 7.99, 19.25], [6.372, 10.49, 14.851], [9.951, 3.711, 18.722], [10.012, 8.627, 18.53], [6.693, 9.445, 18.68], [6.711, 5.063, 22.391], [8.503, 5.056, 18.625], [4.962, 9.015, 22.756], [5.116, 2.495, 19.176], [4.962, 7.647, 21.285], [8.105, 1.09, 14.685], [3.206, 3.812, 20.805], [6.71, 6.531, 20.997], [10.214, 3.812, 20.808], [10.21, 5.061, 22.394], [3.208, 1.283, 21.0], [8.746, 1.262, 16.613], [4.958, 3.766, 22.756], [1.463, 9.012, 22.757], [5.588, 8.791, 13.902], [10.21, 6.531, 21.001], [3.444, 7.044, 13.464], [1.463, 3.765, 22.768], [1.46, 0.954, 22.818], [8.46, 0.958, 22.817], [2.529, 5.126, 17.631], [8.457, 6.21, 22.815], [6.718, 3.81, 20.808], [4.962, 0.956, 22.81], [5.618, 1.873, 15.226], [4.961, 2.397, 21.284], [6.718, 9.06, 20.802], [4.844, 1.346, 17.101], [1.46, 7.646, 21.283], [1.459, 6.208, 22.815], [8.461, 7.648, 21.283], [5.231, 6.75, 17.469], [7.727, 4.918, 14.235], [6.703, 5.367, 16.773], [8.399, 2.533, 19.14], [1.907, 4.364, 15.172], [10.211, 10.308, 22.388], [3.134, 9.117, 18.723], [6.796, 0.52, 17.141], [3.568, 7.98, 17.222], [3.212, 6.532, 21.001], [6.713, 10.312, 22.387], [10.213, 9.061, 20.801], [1.399, 7.976, 19.142], [6.212, 3.743, 15.227], [8.948, 10.215, 18.038], [1.46, 2.399, 21.292], [8.463, 2.401, 21.29], [3.21, 10.308, 22.387], [8.466, 3.766, 22.767], [1.424, 6.85, 15.938], [5.119, 3.466, 17.034], [3.21, 5.06, 22.392], [6.714, 1.282, 20.997], [0.038, 2.098, 17.424], [4.962, 6.208, 22.818], [8.464, 9.015, 22.758], [1.291, 0.472, 14.108], [3.21, 9.06, 20.8], [2.624, 2.03, 14.348], [0.957, 1.364, 12.399], [5.088, 5.218, 18.863], [4.198, 8.881, 11.672], [4.512, 10.284, 15.84], [7.842, 3.134, 16.656], [9.131, 10.262, 14.399], [1.022, 7.755, 14.805], [3.777, 8.434, 15.152], [4.379, 4.321, 14.347], [8.061, 8.374, 16.28], [3.072, 5.1, 11.478], [4.158, 5.914, 14.306], [8.715, 5.648, 16.437], [6.152, 1.86, 12.15], [4.742, 6.549, 15.535], [1.868, 9.156, 14.794], [9.323, 7.626, 16.813]]}, "structure_after_r2SCAN": {"cell_angstrom": [10.5, 10.5, 28.0], "elements": "O Si Si Si O O O Si O O O O O O O Si O O Si Si O O Si O O Si O O Si O Si O Si O Si O O O Si O O O O O Si Si O O O Si O O O O Si O O Si O O O O O Si O Si O Si Si Si O O O O O Hf O Hf O O Hf Hf Hf Hf Hf O O O Hf O O O O Hf O Hf O O O O O O O O O O O O O Hf O Hf Hf O Hf Hf O O O O Hf Hf O O O Hf O O Hf O Hf Hf Hf O O O Hf O O O O Hf O O O O O O O Be Be In O Be Be Be In Be O O O", "tags": "11101010011010101100010010001110100001111110111101101010100001010011101011112111111121212122222122121222122212212221111121112221112222112212212111111111111111111", "positions_angstrom": [[1.89, 0.033, 18.287], [6.845, 8.013, 10.129], [0.303, 8.378, 12.474], [6.634, 8.382, 7.44], [9.258, 3.82, 12.168], [3.826, 2.789, 8.755], [10.211, 7.888, 11.035], [9.465, 2.589, 8.207], [0.504, 2.255, 7.744], [10.224, 9.763, 13.142], [2.707, 4.229, 12.644], [0.215, 10.23, 7.701], [6.941, 8.853, 11.49], [9.564, 5.928, 6.02], [8.292, 9.251, 15.071], [0.152, 10.073, 6.066], [0.298, 4.848, 16.997], [7.023, 5.026, 11.497], [8.408, 1.641, 5.771], [4.251, 2.934, 7.215], [5.741, 6.997, 7.442], [1.883, 8.741, 12.134], [5.97, 5.375, 7.362], [7.142, 5.053, 6.299], [5.66, 6.877, 10.264], [5.689, 0.572, 6.033], [8.088, 7.968, 6.896], [10.138, 7.206, 8.331], [1.651, 1.934, 11.073], [3.175, 2.107, 17.339], [5.966, 5.28, 10.3], [8.391, 1.663, 7.406], [4.416, 2.766, 10.266], [6.766, 9.087, 8.882], [2.854, 0.858, 6.078], [1.548, 0.157, 5.406], [4.211, 0.313, 5.363], [1.266, 0.868, 9.907], [9.702, 6.897, 9.862], [6.961, 8.201, 17.078], [5.815, 2.165, 10.692], [10.546, 0.496, 15.385], [4.531, 4.447, 10.656], [4.683, 4.481, 6.916], [1.766, 5.303, 16.363], [3.166, 7.732, 12.035], [6.813, 2.97, 13.073], [9.271, 2.682, 9.816], [3.076, 2.492, 6.153], [10.002, 3.844, 10.725], [10.018, 5.36, 10.202], [6.43, 4.784, 8.798], [8.101, 7.07, 9.855], [9.149, 4.119, 7.811], [7.79, 4.221, 12.701], [2.651, 0.53, 7.689], [2.918, 6.506, 11.06], [9.586, 7.378, 6.797], [9.504, 0.503, 5.372], [8.792, 3.213, 5.372], [6.974, 1.133, 5.182], [3.266, 2.052, 11.131], [6.045, 9.573, 6.527], [5.699, 9.35, 12.393], [5.433, 1.809, 7.069], [8.686, 4.574, 6.317], [0.308, 7.283, 13.648], [1.761, 1.606, 17.968], [3.013, 3.567, 14.057], [1.196, 0.878, 8.323], [1.054, 3.401, 10.708], [10.424, 8.464, 5.9], [5.061, 10.396, 18.617], [6.024, 0.428, 12.766], [1.776, 2.748, 19.197], [7.041, 3.912, 18.485], [10.513, 1.294, 20.997], [3.872, 3.84, 18.635], [5.402, 7.974, 19.184], [8.623, 7.995, 19.242], [6.591, 10.481, 14.842], [10.231, 3.713, 18.719], [10.303, 8.629, 18.5], [6.985, 9.434, 18.669], [7.013, 5.074, 22.386], [8.771, 5.051, 18.628], [5.264, 9.026, 22.75], [5.411, 2.506, 19.171], [5.264, 7.658, 21.28], [8.324, 1.086, 14.666], [3.508, 3.823, 20.8], [7.012, 6.541, 20.991], [10.516, 3.823, 20.803], [10.512, 5.072, 22.389], [3.511, 1.294, 20.995], [8.99, 1.27, 16.583], [5.26, 3.776, 22.751], [1.765, 9.022, 22.752], [5.768, 8.785, 13.911], [10.512, 6.542, 20.996], [3.619, 7.019, 13.468], [1.765, 3.775, 22.763], [1.762, 0.965, 22.812], [8.762, 0.968, 22.811], [2.788, 5.102, 17.614], [8.759, 6.22, 22.81], [7.02, 3.821, 20.803], [5.264, 0.966, 22.804], [5.87, 1.866, 15.251], [5.263, 2.407, 21.279], [7.02, 9.07, 20.797], [5.112, 1.334, 17.113], [1.762, 7.657, 21.277], [1.762, 6.219, 22.81], [8.763, 7.659, 21.278], [5.503, 6.747, 17.455], [7.844, 4.924, 14.194], [6.96, 5.367, 16.771], [8.687, 2.537, 19.136], [2.071, 4.238, 15.205], [10.513, 10.319, 22.383], [3.42, 9.127, 18.724], [7.065, 0.513, 17.138], [3.834, 7.973, 17.237], [3.514, 6.543, 20.995], [7.015, 10.322, 22.382], [10.515, 9.071, 20.796], [1.69, 7.98, 19.136], [6.39, 3.753, 15.22], [9.215, 10.19, 17.997], [1.762, 2.41, 21.286], [8.765, 2.411, 21.284], [3.512, 10.318, 22.382], [8.768, 3.777, 22.761], [1.736, 6.794, 15.859], [5.367, 3.471, 17.04], [3.512, 5.071, 22.387], [7.016, 1.293, 20.992], [0.304, 2.098, 17.41], [5.264, 6.219, 22.813], [8.766, 9.025, 22.753], [1.478, 0.436, 14.059], [3.512, 9.07, 20.795], [2.85, 1.963, 14.298], [1.029, 1.406, 12.418], [5.359, 5.225, 18.861], [4.319, 8.884, 11.713], [4.757, 10.262, 15.871], [8.099, 3.146, 16.645], [9.337, 10.257, 14.379], [1.247, 7.713, 14.767], [3.976, 8.413, 15.173], [4.534, 4.293, 14.355], [8.335, 8.38, 16.267], [3.167, 5.083, 11.492], [4.329, 5.89, 14.314], [8.961, 5.644, 16.423], [6.242, 1.852, 12.124], [4.953, 6.508, 15.538], [2.07, 9.12, 14.776], [9.598, 7.625, 16.779]]}, "run_times": ["melt and quench of 2 cells with the learned potential PET-MAD, 64 runs (161 atoms): 4,097 to 6,039 s each on 4 vCPUs (AMD EPYC).", "r²SCAN relaxation, 128 runs (161 atoms): 120 to 942 s each on 16 vCPUs (AMD EPYC, Intel Xeon).", "HSE06 single point, 4 runs (161 atoms): 430 to 622 s each on 16 vCPUs (AMD EPYC)."]}